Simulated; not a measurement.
{"formula": "LaWN3", "space_group": "C2/c", "property": "orbital make-up of the electronic states", "method": {"name": "r²SCAN, with Löwdin's projections of the states", "program": "our DFT code", "known_error": "In our tests on 61 crystals, our DFT code and VASP agreed within 0.05 eV on a centre and 1 point on a share nine times in ten, but another choice of orbitals often changes a share by 10 to 60% of itself, and typically moves a centre by 0.1 eV, or by 0.3 for an early metal's d and 0.7 for a metal's p."}, "notes": ["Our DFT code projects the states on free atoms' orbitals, made orthogonal by Löwdin's method, and our own script averages over energy, so counts and shares are approximate.", "A shell's centre is the mean energy of the middle 80% of its filled states, over all its element's atoms, and its marks are the means around their 10% and 90% points. Its count includes its share of the bonds, so a formally empty shell has one too.", "What a shell has below the lowest energy that is counted, as in the 2s bands of N, O and F, is left out, so its count can be short.", "Energies are from the valence-band top, and states are counted down to −12 eV. A shell may have gaps between its marks, so its centre is a mean and needn't be a level. Weight in a distant band can pull a mark far out, and the centre too.", "The shares of the highest filled and the lowest empty state are means over any states that are degenerate with them. Those within 0.3 eV can differ, since a flatter band nearby can outweigh that state.", "The rest of the states lies in shells that aren't named, such as most elements' outer s, or in no orbital, as between the atoms. Most metals' empty p shells aren't projected on, so their neighbours' counts and shares take in part of that weight.", "The d shell of La is wide enough to take in part of the neighbours' states, so its weight in the filled states can be too high.", "The f shell of La is empty in the free atom, so its count is mixed in from other states, and its weight in the filled states depends much on the projection.", "r²SCAN puts the empty f levels of La too low, so their share of the lowest empty states can be too high.", "These states are calculated without spin–orbit coupling, which would split W 5d.", "The remaining notes are on the crystal's structure and ground state.", "The gap in r²SCAN is typically 20 to 30% too narrow, by our tests."], "caution": "The crystal's structure or ground state is in some doubt; see the notes after the results.", "structure": {"cell": {"a": 10.86, "b": 10.145, "c": 6.332, "beta": 108.14}, "sites": [["La", "4e", 0, 0.0938, 0.25], ["La", "4e", 0, 0.69, 0.25], ["W", "8f", 0.2087, 0.4114, 0.2516], ["N", "8f", 0.1152, 0.1111, 0.6553], ["N", "8f", 0.1323, 0.2587, 0.1458], ["N", "8f", 0.1518, 0.4799, 0.4934]], "relaxed_in": "r²SCAN", "starting_structure": "a calculated one from the Alexandria database"}, "values": {"filled_shells": {"La 5d": {"electrons_per_atom": 1.3, "centre_eV": -2.21, "lower_mark_eV": -3.8, "upper_mark_eV": -0.6}, "La 4f": {"electrons_per_atom": 0.2, "centre_eV": -1.17, "lower_mark_eV": -3.7, "upper_mark_eV": -0.2}, "W 5d": {"electrons_per_atom": 3.7, "centre_eV": -3.37, "lower_mark_eV": -5.5, "upper_mark_eV": -1.8}, "N 2p": {"electrons_per_atom": 4.0, "centre_eV": -2.04, "lower_mark_eV": -4.1, "upper_mark_eV": -0.3}}, "shares_within_0.3_eV_of_the_valence_band_top_percent": {"N 2p": 87, "La 5d": 4, "La 4f": 3, "W 5d": 2, "the rest": 4}, "shares_within_0.3_eV_of_the_conduction_band_bottom_percent": {"W 5d": 49, "N 2p": 21, "La 5d": 13, "La 4f": 10, "the rest": 6}, "shares_of_the_highest_filled_state_percent": {"N 2p": 88, "La 4f": 4, "La 5d": 3, "W 5d": 2, "the rest": 4}, "shares_of_the_lowest_empty_state_percent": {"W 5d": 49, "N 2p": 20, "La 5d": 14, "La 4f": 9, "the rest": 8}}, "ground_state": {"method": "r²SCAN", "program": "our DFT code", "energy_above_hull_meV_per_atom": 34, "magnetic_order": "none"}, "notes_on_the_results": {"notes": ["The remaining notes are on the crystal's structure and ground state.", "The crystal lies 34 meV per atom above another structure of this formula, one from the Materials Project in space group R3c."]}, "run_times": {"this_property": ["Our DFT code, r²SCAN single point with density of states (20 atoms, 4×4×4 k-mesh, 576-point k-mesh for the density of states): 99 s on 16 vCPUs (Intel Xeon)."]}}